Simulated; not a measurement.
{"formula": "AgCuAl2Te4", "space_group": "I-42m", "property": "Pockels effect", "method": {"name": "r²SCAN perturbation theory for χ⁽²⁾, the Raman tensors and the Born charges, and r²SCAN+rVV10 finite displacements for the vibrations at Γ, in a clamped cell at 0 K and at low optical frequency", "program": "The DFT code, with our own scripts for combining those by Veithen, Gonze and Ghosez's formula", "known_error": "In our tests on three crystals whose gaps in r²SCAN are under 1.5 eV, CdSe's r was 0.9 times the measured one, GaAs's 1.4 times, and CuCl's had the wrong sign."}, "notes": ["r is in Voigt's notation, with x, y and z along a, b and c. Symmetry gives the entries that aren't listed, and all change sign in the inverted crystal.", "Each largest value is over all polarisations of the light and directions of the field. The field's sense, which isn't given, is the one that makes r positive, and its parts' signs follow that.", "A field E changes the refractive index n by −n³rE/2.", "Copper's filled 3d levels lie too high in r²SCAN, which often makes the gap far too narrow, so the electrons' response may be several times too large.", "The values leave out spin–orbit coupling.", "The remaining notes are on the crystal's structure and ground state.", "r²SCAN+rVV10 puts Cu's and Ag's filled d levels too high, so such a compound's gap is typically 0.6 to 1.1 eV too narrow, and can close.", "With spin–orbit coupling a gap in r²SCAN+rVV10 is usually too narrow, so it needn't be nearer the real one than the gap without."], "structure": {"cell": {"a": 6.072, "c": 12.382}, "sites": [["Ag", "2a", 0, 0, 0], ["Cu", "2b", 0, 0, 0.5], ["Al", "4d", 0, 0.5, 0.25], ["Te", "8i", 0.2368, 0.2368, 0.3747]], "relaxed_in": "r²SCAN+rVV10", "starting_structure": "a calculated one from the Alexandria database"}, "values": {"largest_r_pm_per_V": 2.7, "largest_n3r_pm_per_V": 63.1, "largest_n3r_over_the_permittivity_along_the_field_pm_per_V": 6.39, "of_the_largest_r": {"light_polarised": "at θ = 55° from z and φ = 45° from x", "field": "at θ = 54° from z and φ = 45° from x", "electrons_part_pm_per_V": 2.74, "ions_part_pm_per_V": -0.04, "clamped_permittivity_along_the_field": 9.87, "vibrations_that_give_most": [{"frequency_cm-1": 276, "part_pm_per_V": -0.37, "kinetic_energy": "82% on Al and 18% on Te"}, {"frequency_cm-1": 164, "part_pm_per_V": 0.23, "kinetic_energy": "57% on Cu and 40% on Te"}, {"frequency_cm-1": 139, "part_pm_per_V": 0.09, "kinetic_energy": "51% on Te and 43% on Ag"}]}, "r_pm_per_V": {"r63": 2.35, "r41": 2.33}, "electrons_parts_pm_per_V": {"r63": 2.45, "r41": 2.33}, "ions_parts_pm_per_V": {"r63": -0.1, "r41": 0.0}, "refractive_indices_for_light_polarised": {"across c": 2.835, "along c": 2.904}}, "ground_state": {"method": "r²SCAN+rVV10", "program": "dft", "energy_above_hull_meV_per_atom": 22, "magnetic_order": "none"}, "notes_on_the_results": {"notes": ["The electrons' response keeps r²SCAN's own gap, which is about 1.1 eV on its k-mesh, though a mesh can miss the band edges. The cell is clamped, as above its acoustic resonances, so the part that a piezoelectric strain adds is left out.", "The product n³r is largest for about the same light and field as r.", "The ratio of n³r to the clamped permittivity along the field is largest for about the same light and field as r."]}, "run_times": {"this_property": ["r²SCAN DFPT Raman tensors and χ⁽²⁾ with their ground state (8 atoms, 4×4×4 k-mesh, 9×9×9 k-mesh for the density and further k-points of its own for the field's response): 6.0 min on 16 vCPUs (AMD EPYC).", "r²SCAN+rVV10 finite-difference Γ-point phonons with their ground state (8 atoms, 5×5×5 k-mesh): 49 s on 16 vCPUs (AMD EPYC).", "r²SCAN DFPT permittivity and Born charges with their ground state (8 atoms, 5×5×5 k-mesh, 9×9×9 k-mesh for the density and further k-points of its own for the field's response): 2.3 min on 16 vCPUs (AMD EPYC).", "Together these used 2.4 vCPU-hours."]}}